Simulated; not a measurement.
{"formula": "La3InGa3", "space_group": "C2/m", "property": "relaxed structure and formation energy", "method": {"name": "r²SCAN", "program": "dft", "known_error": "On alloys and other crystals with few anions or none in our tests, it missed measured formation enthalpies by 0.05 eV per atom and volumes by 1.5% on average. Its competing phases and elements may have used any of our builds. Put on one zero, their energies agreed within 0.13 meV per atom in nine of ten, but about one magnetic run in fifty ended in another state."}, "notes": ["The hull is built from a list of measured and predicted phases of these elements, in the same method. Most of those were relaxed by a learned potential and then loosely by DFT, which in a few left the potential's cell as it was.", "The states at the Fermi level are averaged over about 0.1 eV.", "A label such as La1 counts that element's sites, in the structure's order.", "The formation energy is relative to double hcp La, tetragonal In and α-Ga.", "Our list of phases has no other structure of this formula, so none was compared.", "r²SCAN can give a metal moments that are too large, or that the real one lacks, and can choose the wrong order."], "caution": "Some of these results are doubtful; see the notes after them.", "structure": {"cell": {"a": 11.596, "b": 4.626, "c": 15.036, "beta": 110.33}, "sites": [["La", "4i", 0.0222, 0, 0.3744], ["La", "4i", 0.1048, 0, 0.9239], ["La", "4i", 0.2411, 0, 0.2182], ["In", "4i", 0.2607, 0, 0.6049], ["Ga", "4i", 0.3772, 0, 0.4599], ["Ga", "4i", 0.3985, 0, 0.9258], ["Ga", "4i", 0.4669, 0, 0.7749]], "relaxed_in": "r²SCAN", "before_relaxation": {"source": "a calculated one from the Alexandria database", "space_group": "C2/m", "cell": {"a": 11.649, "b": 4.616, "c": 15.097, "beta": 111.33}, "sites": [["La", "4i", 0.0097, 0, 0.3729], ["La", "4i", 0.1133, 0, 0.9331], ["La", "4i", 0.2327, 0, 0.2232], ["In", "4i", 0.2722, 0, 0.6033], ["Ga", "4i", 0.3746, 0, 0.4547], ["Ga", "4i", 0.4007, 0, 0.9214], ["Ga", "4i", 0.4854, 0, 0.7796]]}}, "values": {"formation_energy_eV_per_atom": -0.692, "energy_above_hull_meV_per_atom": 45, "cohesive_energy_eV_per_atom": 3.94, "band_gap_eV": 0.0, "states_at_fermi_level_per_eV_per_atom": 0.55, "unenhanced_sommerfeld_coefficient_mJ_per_K2_per_mol_of_atoms": 1.29, "density_g_per_cm3": 6.51, "volume_Å3_per_atom": 27.01, "magnetic_order": "ferromagnetic", "kind_of_order_is_decided_in_this_method": false, "net_moment_μB_per_formula_unit": 1.23, "dimensions_of_bonding": 3, "is_polar": false, "nearest_neighbours_Å": {"Ga–Ga": 2.62, "In–Ga": 2.79, "La–Ga": 3.2}, "neighbours": {"La1": "6 Ga (2 at 3.26, 2 at 3.30 and 2 at 3.37 Å), 4 In (2 at 3.35, 1 at 3.40 and 1 at 3.61 Å) and 4 La (1 at 3.99, 1 at 4.01 and 2 at 4.02 Å) [1 more Ga at 3.86 Å]", "La2": "7 Ga at 3.23 to 3.40 Å and 8 La at 3.83 to 4.21 Å", "La3": "6 Ga at 3.20 to 3.42 Å, 2 In at 3.53 Å and 6 La at 3.83 to 4.02 Å", "In": "4 Ga (2 at 2.79, 1 at 2.83 and 1 at 2.94 Å) and 6 La at 3.35 to 3.61 Å", "Ga1": "1 Ga at 2.68 Å, 3 In (2 at 2.79 and 1 at 2.94 Å) and 5 La (2 at 3.30, 2 at 3.37 and 1 at 3.42 Å)", "Ga2": "2 Ga at 2.62 and 2.65 Å (106° apart) and 7 La at 3.20 to 3.40 Å", "Ga3": "1 Ga at 2.65 Å, 1 In at 2.83 Å (Ga–Ga–In 111°) and 7 La at 3.23 to 3.37 Å"}, "shortest_distances_of_other_pairs_Å": {"In–In": 3.85}, "lowest_mixture_of_other_formulas": [{"formula": "La2Ga3", "space_group": "Cmcm", "share_of_atoms": 0.714, "formation_energy_eV_per_atom": -0.768, "structure_is_from": "Alexandria"}, {"formula": "LaIn", "space_group": "I4/mmm", "share_of_atoms": 0.286, "formation_energy_eV_per_atom": -0.66, "structure_is_from": "our own calculations"}], "energy_above_that_mixture_meV_per_atom": 45}, "notes_on_the_results": {"notes": ["DFT reaches this structure both by itself and after a learned potential has taken the relaxation's first steps. No distortion of lower symmetry was looked for, except any that an order of spins or orbitals brings, so the crystal may be unstable against one.", "The magnetic order is undecided, since the lowest states are too close to rank with confidence."]}, "run_times": {"relaxation_and_ground_state": ["The learned potential PET-MAD, first guess at the structure, which DFT may not use (14 atoms): 14 s on 4 vCPUs (Intel Xeon).", "r²SCAN single point, 2 runs (14 atoms, 30 k-points, spin-polarised): 41 to 51 s each on 4 vCPUs (AMD EPYC).", "r²SCAN single point, 19 runs: from 10 s (14 atoms, 108 k-points, spin-polarised, light settings) to 58 s (28 atoms, 150 k-points, spin-polarised) on 16 vCPUs, summing to 8.5 min.", "r²SCAN relaxation, 2 runs (14 atoms, spin-polarised): 24 s (36 k-points, 6 steps) and 57 s (120 k-points, 5 steps) on 16 vCPUs (AMD EPYC).", "r²SCAN single point with band energies (14 atoms, 300 k-points, bands at 178 k-points, spin-polarised): 93 s on 16 vCPUs (AMD EPYC).", "Together these used 3.2 vCPU-hours."]}}